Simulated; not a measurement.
{"material": "amorphous As₂₆Ge₂₁Te₄₃Se₁₀", "nominal_atomic_percent": {"As": 26.0, "Ge": 21.0, "Se": 10.0, "Te": 43.0}, "how_its_cells_were_made": "A learned potential (a NEP) cooled 6 melts of about 100 atoms (starting temperature 1200 K) at 0.7 K/ps, under 0.3 GPa, and another, PET-MAD, annealed them. VASP, in r²SCAN+rVV10 without spin, then relaxed each glass's atoms and volume at 0 K. The melts were cooled under a load, which was chosen to bring six trial glasses near their measured densities. So fast a quench leaves more disorder than a real glass has, and the composition may really crystallise or unmix.", "cell": "Number 5 of 6. One cell's values scatter about the glass's.", "atoms_in_the_cell": {"As": 26, "Ge": 21, "Se": 10, "Te": 43}, "structure": {"method": "A learned potential's quench, last relaxed in r²SCAN+rVV10 by our DFT code.", "cubic_cell_side_angstrom": 14.632, "positions_angstrom": {"As": [[0.75, 13.22, 0.8], [11.22, 12.06, 5.51], [14.37, 3.79, 1.92], [11.66, 11.65, 1.86], [12.07, 1.74, 9.58], [4.26, 5.28, 12.56], [2.01, 5.16, 11.41], [13.79, 12.11, 11.16], [1.85, 10.7, 9.37], [9.28, 10.87, 1.78], [6.26, 12.84, 3.04], [1.52, 1.69, 4.91], [2.99, 1.09, 2.97], [1.14, 12.84, 8.28], [4.81, 11.35, 6.97], [12.24, 10.35, 3.97], [12.49, 7.8, 0.91], [6.67, 0.32, 12.38], [4.64, 7.63, 11.82], [3.0, 7.15, 3.28], [14.3, 1.81, 0.45], [13.59, 7.14, 5.27], [14.21, 2.97, 12.91], [13.35, 13.74, 12.95], [8.71, 12.62, 3.53], [5.49, 4.1, 10.7]], "Ge": [[6.57, 5.32, 3.78], [9.01, 6.68, 1.37], [9.16, 14.59, 10.95], [8.25, 4.4, 12.89], [3.2, 9.82, 5.84], [0.38, 8.34, 6.86], [12.96, 10.15, 0.34], [9.78, 9.13, 7.37], [8.14, 1.41, 4.45], [14.02, 2.24, 3.81], [9.99, 9.4, 3.68], [7.76, 1.15, 8.02], [8.31, 7.03, 10.28], [2.49, 13.9, 13.62], [5.26, 5.87, 0.58], [12.67, 1.31, 11.94], [7.45, 4.67, 7.14], [6.97, 14.12, 1.06], [6.25, 12.87, 13.62], [14.34, 5.0, 6.23], [12.51, 4.58, 13.71]], "Se": [[8.47, 9.87, 5.51], [9.47, 0.75, 6.33], [3.01, 6.99, 0.85], [5.89, 6.11, 5.87], [10.29, 7.01, 3.39], [10.69, 4.38, 12.19], [7.68, 6.85, 12.56], [8.73, 2.21, 9.88], [8.53, 4.43, 0.73], [4.2, 12.64, 0.18]], "Te": [[3.33, 13.5, 6.97], [0.85, 10.6, 0.81], [1.58, 11.28, 11.96], [9.27, 0.28, 2.21], [12.82, 0.03, 3.1], [10.08, 6.6, 6.95], [8.47, 9.56, 9.58], [4.87, 9.06, 14.08], [13.2, 13.75, 5.69], [4.47, 10.58, 9.41], [13.94, 6.74, 13.63], [5.71, 2.47, 7.17], [5.88, 1.67, 14.61], [2.07, 7.76, 11.24], [14.53, 1.71, 8.59], [8.76, 3.97, 4.35], [11.97, 10.58, 7.57], [10.39, 1.25, 13.26], [0.74, 10.73, 5.91], [2.83, 7.44, 6.92], [6.99, 13.44, 8.9], [2.09, 13.27, 3.1], [2.09, 4.21, 5.41], [13.64, 7.95, 9.04], [3.88, 9.66, 3.34], [7.05, 10.54, 12.92], [1.24, 14.62, 10.31], [12.26, 10.28, 12.38], [4.95, 14.56, 10.42], [6.74, 7.59, 2.34], [14.25, 5.2, 8.88], [0.35, 7.27, 3.07], [6.09, 6.19, 9.18], [5.84, 0.19, 4.75], [3.21, 3.99, 9.37], [11.33, 13.91, 9.24], [11.79, 4.08, 1.54], [4.86, 3.91, 2.5], [2.32, 1.78, 0.45], [12.54, 3.22, 5.72], [10.85, 13.0, 13.37], [10.53, 5.83, 9.59], [10.23, 8.09, 14.21]]}}, "density": {"method": "The volume that VASP's r²SCAN+rVV10 gave after the learned potential's quench.", "known_error": "It was about 4% under the measured density in 32 chalcogenide glasses and films.", "g_per_cm3": 5.17}, "thermal_conductivity": {"method": "Calculated by the harmonic theory of Allen and Feldman, in r²SCAN+rVV10 without spin, by our plane-wave PAW DFT code. That relaxed the cell's atoms again at its volume, to 0.003 eV/Å, and found its force constants by perturbation theory, at 300 eV and Γ. They were interpolated to 4×4×4 wavevectors, with the long-ranged forces of the Born charges. A mode's diffusivity sums its couplings to the others by the heat flux, and we gave that sum's delta function a Gaussian's standard deviation of 0.34 meV, which is four spacings of the lower half of the modes. The modes have Bose–Einstein statistics, and the structure is frozen at every temperature. Anharmonicity, the long free paths of sound waves, any electrons' heat and a film's interfaces are left out.", "known_error": "It usually reads low, and it failed its check on changes. For about 35 chalcogenide glasses and films at room temperature, it gave a median of about 0.75 of the measured value, and 0.6 to 1.15 for eight in ten. Most bulk selenides read about 0.7, as did Ge₂Sb₂Te₅, the best-measured film, while one laboratory's films and two Te-rich glasses mostly read high. It followed the changes among bulk Ge–Ga–Se glasses, but among like tellurides it did worse than assuming none. Other temperatures are unchecked, and many such glasses soften or crystallise below 600 K.", "at_300_k_w_per_m_k": 0.129, "along_x_y_and_z_at_300_k_w_per_m_k": [0.11, 0.133, 0.144], "by_temperature_w_per_m_k": {"100 K": 0.12, "150 K": 0.126, "200 K": 0.128, "250 K": 0.129, "300 K": 0.129, "400 K": 0.13, "500 K": 0.13, "600 K": 0.13}}, "dielectric_response": {"method": "Perturbation theory in r²SCAN+rVV10 by our DFT code, on one shifted k-point, with the ions' part from the harmonic modes at Γ. One soft mode can dominate that part in a cell.", "known_error": "These weren't checked against measurements, and defect levels in a quenched cell's gap can inflate them. In 99 chalcogenide cells the electronic constant was a median 6% above that of a method in VASP, and the static one 9%. In this cell, the program warned that the k-points may be too few for this response.", "electronic_dielectric_constant": 13.4, "static_dielectric_constant": 19.7, "mean_born_charges_e": {"As": 0.48, "Ge": 2.17, "Se": -2.08, "Te": -0.87}}, "run_times": ["r²SCAN+rVV10 relaxation, perturbation theory with a field and Allen–Feldman sums in our DFT code (100 atoms): 1,018 s on 16 vCPUs (AMD EPYC)."]}